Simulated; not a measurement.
{"formula": "Ba(O2)2", "space_group": "P2_1/c", "property": "lattice thermal conductivity", "of": {"temperature_K": 300}, "method": {"name": "the phonons' Boltzmann equation with three-phonon, four-phonon and isotope scattering but none by spins, and wave-like tunnelling between branches, on forces from r²SCAN", "program": "The DFT code, phono3py 4.13 and FourPhonon 1.3, with our own scripts for the force constants", "known_error": "In our tests near 300 K, some in PBEsol, crystals that were too anharmonic for this method or had imaginary modes came out at 0.3 to 4 times the measured value."}, "notes": ["The forces are those of the ferromagnetic state that was calculated, at 0 K. Heat that the spins carry is left out, and so is their scattering of phonons. That scattering would lower the lattice's part, above all where the spins are disordered. In our test at 300 K, MnF₂, MnO and MnTe, and NiO and Fe₂O₃ with a U, came out at 0.7 to 1.4 times their measured conductivities, but Cr₂O₃ at 3.4 times.", "Wavevectors q are in the reciprocal axes of the conventional cell.", "The remaining notes are on the crystal's structure and ground state.", "Where the moments lie on non-metals, the gap in r²SCAN can be far narrower than a hybrid functional's.", "r²SCAN can choose the wrong magnetic order, or give one to a crystal that really has none."], "caution": "Some of these results are doubtful; see the notes after them.", "values": {"conductivity_W_per_m_K": null}, "structure": {"cell": {"a": 4.229, "b": 10.236, "c": 8.099, "beta": 104.63}, "sites": [["Ba", "4e", 0.1848, 0.1618, 0.3193], ["O", "4e", 0.1315, 0.0728, 0.7303], ["O", "4e", 0.2267, 0.7081, 0.5076], ["O", "4e", 0.2945, 0.0129, 0.6326], ["O", "4e", 0.4209, 0.7122, 0.4024]], "relaxed_in": "r²SCAN", "starting_structure": "a calculated one from the Alexandria database"}, "ground_state": {"method": "r²SCAN", "program": "dft", "energy_above_hull_meV_per_atom": 57, "magnetic_order": "ferromagnetic", "kind_of_order_is_decided_in_this_method": false}, "notes_on_the_results": {"notes": ["The conductivity isn't settled, since the calculation gives its phonons a mean width of 75.1% of their frequencies, counting none as over 100%, which is too wide for the method, whose limit is 8%. That width may be the method's error, since the crystal has stiff bonds, with phonons up to 1225 cm⁻¹, and where such bonds swing, as in a molecular ion, this method can overstate four-phonon scattering. Without four-phonon scattering, whose calculated rates are unsure once they are so high, the mean width would be 7.0%. The fitted force constants give no imaginary phonon.", "The solution itself came to 0.84 W/(m K), as a mean over directions. That and the figures below may be far off, and count as no values. In our tests, crystals that were too anharmonic mostly came out at 0.4 to 0.9 times their measured conductivities, but CuI at 4 times. The force constants were fitted to the forces in 70 randomly displaced supercells, without the long-range forces of Born charges, which couldn't be calculated.", "By direction, the solution came to 1.18 W/(m K) along a, 0.48 along b and 1.22 along c, and its principal values are 0.27, 0.48 and 1.76. The lowest lies 37° from the normal to b and c.", "The heat capacity is 2.05 MJ/(m³ K). In displacements as large as classical thermal motion's, the cubic forces are 25% of the harmonic ones. The strongest bonds set that figure, which says little of a loosely held atom. Over all the modes, most of which carry little heat, the phonons' widths are on average 75.1% of their frequencies, and would be 7.0% without four-phonon scattering. Four-phonon collisions make 64% of the scattering of those that carry the heat.", "Half of the heat is carried by phonons below 24 cm⁻¹, and nine tenths below 51, in a spectrum that reaches 1225 and whose widest gap runs from 288 to 1162. Half is carried by free paths of over 4.0 nm, in modes that hold 0.30% of the heat capacity. Half is carried by phonons that are faster than 1.9 km/s, and half by those that live longer than 1.9 ps. These medians follow whichever modes still carry the heat, so more scattering can raise them. Those figures are of the mean over directions. In the worst one, half of the heat is carried by modes that hold 0.25% of the heat capacity, and the carriers' velocities have a median component that way of 1.3 km/s, and their lifetimes a median of 1.8 ps. In the best, those are 0.24%, 1.5 km/s and 1.8 ps.", "By frequency, 34% of the heat is carried below 20 cm⁻¹, and from there, in steps of 10 cm⁻¹, the shares are 25, 20, 9, 4, 2 and 1%, with 4% above 80. By branch, counted from the lowest at each wavevector, the first 6 carry 29, 41, 15, 5, 3 and 1%, and the other 54 together 6%.", "These are the 8 modes with the largest shares of the heat on this mesh of 385 wavevectors, each with its number of equivalent wavevectors, its frequency, speed and lifetime, and their joint share: branch 2 at q = (1/11, 1/5, 0), ×4, 21 cm⁻¹, 2.3 km/s, 5.5 ps, 5.2%; branch 2 at q = (0, 1/5, 0), ×2, 12 cm⁻¹, 1.8 km/s, 15 ps, 5.1%; branch 2 at q = (0, 0, 1/7), ×2, 14 cm⁻¹, 2.5 km/s, 7.2 ps, 4.0%; branch 2 at q = (1/11, 0, 0), ×2, 17 cm⁻¹, 2.4 km/s, 5.8 ps, 3.6%; branch 2 at q = (0, 1/5, 1/7), ×4, 17 cm⁻¹, 2.1 km/s, 4.2 ps, 3.1%; branch 1 at q = (1/11, 1/5, 0), ×4, 19 cm⁻¹, 2.1 km/s, 3.9 ps, 3.1%; branch 3 at q = (0, 0, 1/7), ×2, 17 cm⁻¹, 2.9 km/s, 3.3 ps, 2.5%; branch 1 at q = (1/11, 0, 0), ×2, 14 cm⁻¹, 1.9 km/s, 6.0 ps, 2.5%. The modes nearest Γ also stand for the longer waves that the mesh misses, so their shares, and those of the lowest frequencies, depend on the mesh. The four-phonon rates are sampled at random, so the lifetime and share of a mode that is scattered mostly that way can be far off.", "It would be 46% higher without four-phonon scattering, the same with one isotope of each element, and the same by relaxation times. Tunnelling between modes gives 87% of it, or 0.72 W/(m K), which is left out of the shares of the heat above. Our own correction for the longest sound waves, which phono3py's mesh samples poorly, gives 3% of the conductivity. In grains of 100 nm, whose walls scatter every phonon, it is 0.83 W/(m K), or 99% as much. That includes 0.72 W/(m K) of tunnelling, which was calculated again with the walls' scattering added to the modes' widths. Of the heat in those grains, tunnelling aside, half is carried below 27 cm⁻¹ and nine tenths below 52, and the lowest three branches carry 84%. With tunnelling, the conductivity within such a grain is 1.17 W/(m K) along a, 0.48 along b and 1.21 along c. Tunnelling isn't calculated again for the mean values without four-phonon scattering and with one isotope of each element, but is held at 0.72 W/(m K).", "By the fitted force constants, the lowest optical mode at Γ is 33 cm⁻¹, with 79% of its kinetic energy on Ba and 21% on O; and the lowest mode of the waves that double the cell, at q = (0, 1/2, 0), is 23 cm⁻¹, with 71% of its kinetic energy on Ba and 29% on O. Under 40 cm⁻¹ the fit can be off by tens of cm⁻¹, and can hide a weak instability. A mode can be low because its atoms are heavy, so these shares needn't show which atom is held most loosely.", "At 300 K its phonons are strongly damped. Heat then also shifts their frequencies, which is left out, and can change the value by a third or more. The widths and the four-phonon share may be too high, and the conductivity too low, since the crystal has stiff bonds, with phonons up to 1225 cm⁻¹, and where such bonds swing, as in a molecular ion, this method can overstate four-phonon scattering.", "A separate calculation of its harmonic spectrum, by frozen waves, found no imaginary mode at its own wavevectors.", "The remaining notes are on the crystal's structure and ground state.", "Started from a learned potential's guess instead, DFT relaxes the crystal into another form, with space group P2_1/c and 16.13 Å³ per atom, which is 14 meV per atom lower, and which the energy above the hull doesn't count."]}, "run_times": {"this_property": ["Drawing of randomly displaced supercells: 2 s on 4 vCPUs (Intel Xeon).", "r²SCAN single point, 74 runs (spin-polarised): from 21 s (60 atoms, 2×2×2 k-mesh) to 2.6 min (100 atoms, 18 k-points) on 16 vCPUs (AMD EPYC), summing to 52 min.", "PBEsol single point (20 atoms, 36 k-points, spin-polarised): 18 s on 4 vCPUs (AMD EPYC).", "PBEsol single point (20 atoms, 270 k-points, spin-polarised): 25 s on 16 vCPUs (AMD EPYC).", "PBEsol relaxation, 2 runs (20 atoms, spin-polarised): 15 s (128 k-points, 2 steps) and 42 s (56 k-points, 17 steps) on 16 vCPUs (AMD EPYC).", "PBEsol single point with band energies, 3 runs (20 atoms, 270 k-points, spin-polarised): from 23 s (bands at 20 k-points) to 64 s (bands at 249 k-points) on 16 vCPUs, summing to 2.0 min.", "phono3py and FourPhonon, phonon Boltzmann transport with three-phonon scattering and randomly sampled four-phonon processes, after a fit of force constants to given forces (20 atoms, 385 three-phonon q-points): 6.3 min on 16 vCPUs (AMD EPYC).", "Together these used 17 vCPU-hours."]}}